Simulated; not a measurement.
{"formula": "Cs2LiCaCl5", "space_group": "Cmc2_1", "property": "band gap", "method": {"name": "HSE06, without phonons or spin–orbit coupling, but for the values that name the coupling", "program": "dft"}, "values": {"band_gap_eV": 6.45, "gap_type": "direct", "valence_top_at": "Γ", "conduction_bottom_at": "Γ", "least_direct_gap_eV": 6.45, "band_gap_with_spin_orbit_eV": 6.43}, "structure": {"cell": {"a": 4.216, "b": 19.568, "c": 13.572}, "sites": [["Cs", "4a", 0, 0.1074, 0], ["Cs", "4a", 0, 0.1276, 0.3781], ["Li", "4a", 0, 0.436, 0.235], ["Ca", "4a", 0, 0.2078, 0.6694], ["Cl", "4a", 0, 0.0679, 0.6478], ["Cl", "4a", 0, 0.2845, 0.0384], ["Cl", "4a", 0, 0.3138, 0.301], ["Cl", "4a", 0, 0.3425, 0.6861], ["Cl", "4a", 0, 0.4956, 0.378]], "relaxed_in": "r²SCAN+rVV10", "starting_structure": "a calculated one from the Alexandria database"}, "ground_state": {"method": "r²SCAN+rVV10", "program": "dft", "energy_above_hull_meV_per_atom": 40, "band_gap_eV": 5.57, "magnetic_order": "none"}, "notes_on_the_results": {"notes": ["The gap with spin–orbit coupling is HSE06's, less the 0.02 eV that the coupling takes from the gap in r²SCAN on this structure."], "on_the_method": {"known_error": "In our tests on 19 halides to which it gave over 6 eV, HSE06 was 2 eV narrower than the measured gap on average."}}, "run_times": {"this_property": ["HSE06 single point with band energies (18 atoms, 10 k-points, bands at 5 k-points): 23 s on 16 vCPUs (Intel Xeon).", "r²SCAN single point, 2 runs (18 atoms): 14 s (20 k-points) and 43 s (80 k-points) on 4 vCPUs (Intel Xeon).", "r²SCAN single point with band energies (18 atoms, 20 k-points, bands at 54 k-points): 13 s on 16 vCPUs (AMD EPYC).", "r²SCAN single point with band energies (18 atoms, 20 k-points, bands at 10 k-points): 19 s on 4 vCPUs (Intel Xeon).", "r²SCAN+SOC single point with band energies (18 atoms, 20 k-points, with a search for the band edges over many further k-points): 1.9 min on 16 vCPUs (Intel Xeon).", "Together these used 46 vCPU-minutes.", "Of these, the runs added for a study of the band edges with spin–orbit coupling (methods run: r²SCAN, r²SCAN+SOC) used 40 vCPU-minutes.", "A calculation may also rest on runs that weren't added for it."]}}